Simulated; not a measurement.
{"series": "A molecule breaks one of a surface atom's bonds (the etchant: HCl; the proton's relay: none; the surface: Si(100)-(2×1), with one H on each dimer atom; the site: 1; the atom's end groups: F; the atom's bonds to the solid: 3; the kind of bond: one to the solid)", "what_changes": "the bond", "about": "These values are gathered from the members' own records, and the series may have further members that aren't given here. A pair of members is compared in the methods that have both. The methods disagree on it if two put it in opposite orders, each by more than any stated margin, and it's otherwise too close to tell if one is within that margin. Signs are counted likewise. A percentage is null where the mean size is within the margin. Agreement between methods doesn't show that they're right.", "quantities": [{"quantity": "the barrier from the lowest earlier minimum on the surface to the saddle, in eV", "methods_and_checks": ["Plane-wave PAW DFT on slabs in the DFT code, with no zero-point terms. A learned potential proposed the structures, r²SCAN+rVV10 converged them, and any other method is a single point on those. Where 17 saddles from the same search were set against experiments, mostly for small molecules on silicon and metals, r²SCAN+rVV10's energy from the gas was off by 0.38 eV on average (70% of their mean size), and too low in 16. Against seven measured activation energies of eliminations from silanes, halodisilanes and germanes in the gas, r²SCAN+rVV10 with zero-point terms was off by 0.18 eV on average (8%), and missed our mark on the changes between like reactions (0.28 eV off, or about 100% of their mean size). On those molecules ωB97M-V (7%) and CCSD(T) (5%) met our marks. The highest step of one atom's removal didn't predict the measured activation energies of eight whole etches of Si and SiO₂, and missed our mark. Three of those, all by halogens or their atoms, had a stage for which no path to a stable product was found, and the other five were off by 0.8 eV on average (about 80%). RPBE has no dispersion term, so can put a state that dispersion binds, as it does a large adsorbed molecule, far too high. The methods' agreement is therefore also counted without it. A value “on a cluster” is a hybrid's on the slab, corrected to the named method on a cluster that is cut from it, and so isn't independent of that hybrid's."], "members": [{"member": "to *Si (a back bond)", "note": "Its own record lists a doubt.", "r²SCAN+rVV10": 1.32, "CCSD(T) on a cluster": 1.61, "HSE06-D3(BJ)": 1.44, "rev-vdW-DF2": 1.25, "RPBE": 1.57, "ωB97M-V": 1.53}, {"member": "to *SiH (a dimer bond)", "note": "Its own record lists a doubt.", "r²SCAN+rVV10": 1.33, "CCSD(T) on a cluster": 1.63, "HSE06-D3(BJ)": 1.47, "rev-vdW-DF2": 1.24, "RPBE": 1.52, "ωB97M-V": 1.57}], "agreement": {"margin": 0.03, "all methods but CCSD(T) on a cluster and RPBE": {"on_each_member's_sign": {"agree": 2, "disagree": 0}, "on_each_pair's_order": {"agree": 0, "disagree": 0, "too_close_to_tell": 1}}, "all methods": {"on_each_member's_sign": {"agree": 2, "disagree": 0}, "on_each_pair's_order": {"agree": 0, "disagree": 1}}, "HSE06-D3(BJ) against r²SCAN+rVV10": {"on_each_member's_sign": {"agree": 2, "disagree": 0}, "on_each_pair's_order": {"agree": 0, "disagree": 0, "too_close_to_tell": 1}, "mean_difference": 0.13, "mean_absolute_difference_as_percent_of_the_mean_size": 9.8, "mean_absolute_difference_in_changes_between_members_as_percent_of_their_mean_size": null}, "rev-vdW-DF2 against r²SCAN+rVV10": {"on_each_member's_sign": {"agree": 2, "disagree": 0}, "on_each_pair's_order": {"agree": 0, "disagree": 0, "too_close_to_tell": 1}, "mean_difference": -0.08, "mean_absolute_difference_as_percent_of_the_mean_size": 6.0, "mean_absolute_difference_in_changes_between_members_as_percent_of_their_mean_size": null}, "ωB97M-V against r²SCAN+rVV10": {"on_each_member's_sign": {"agree": 2, "disagree": 0}, "on_each_pair's_order": {"agree": 0, "disagree": 0, "too_close_to_tell": 1}, "mean_difference": 0.225, "mean_absolute_difference_as_percent_of_the_mean_size": 17.0, "mean_absolute_difference_in_changes_between_members_as_percent_of_their_mean_size": null}, "CCSD(T) on a cluster against r²SCAN+rVV10": {"on_each_member's_sign": {"agree": 2, "disagree": 0}, "on_each_pair's_order": {"agree": 0, "disagree": 0, "too_close_to_tell": 1}, "mean_difference": 0.295, "mean_absolute_difference_as_percent_of_the_mean_size": 22.3, "mean_absolute_difference_in_changes_between_members_as_percent_of_their_mean_size": null}, "RPBE against r²SCAN+rVV10": {"on_each_member's_sign": {"agree": 2, "disagree": 0}, "on_each_pair's_order": {"agree": 0, "disagree": 0, "too_close_to_tell": 1}, "mean_difference": 0.22, "mean_absolute_difference_as_percent_of_the_mean_size": 16.6, "mean_absolute_difference_in_changes_between_members_as_percent_of_their_mean_size": null}}}, {"quantity": "the largest rise on the whole way from the reactants to the products, any desorption included, in eV", "methods_and_checks": ["Plane-wave PAW DFT on slabs in the DFT code, with no zero-point terms. A learned potential proposed the structures, r²SCAN+rVV10 converged them, and any other method is a single point on those. Where 17 saddles from the same search were set against experiments, mostly for small molecules on silicon and metals, r²SCAN+rVV10's energy from the gas was off by 0.38 eV on average (70% of their mean size), and too low in 16. Against seven measured activation energies of eliminations from silanes, halodisilanes and germanes in the gas, r²SCAN+rVV10 with zero-point terms was off by 0.18 eV on average (8%), and missed our mark on the changes between like reactions (0.28 eV off, or about 100% of their mean size). On those molecules ωB97M-V (7%) and CCSD(T) (5%) met our marks. The highest step of one atom's removal didn't predict the measured activation energies of eight whole etches of Si and SiO₂, and missed our mark. Three of those, all by halogens or their atoms, had a stage for which no path to a stable product was found, and the other five were off by 0.8 eV on average (about 80%). RPBE has no dispersion term, so can put a state that dispersion binds, as it does a large adsorbed molecule, far too high. The methods' agreement is therefore also counted without it. A value “on a cluster” is a hybrid's on the slab, corrected to the named method on a cluster that is cut from it, and so isn't independent of that hybrid's."], "members": [{"member": "to *Si (a back bond)", "note": "Its own record lists a doubt.", "r²SCAN+rVV10": 1.32, "CCSD(T) on a cluster": 1.61, "HSE06-D3(BJ)": 1.44, "rev-vdW-DF2": 1.25, "RPBE": 1.67, "ωB97M-V": 1.53}, {"member": "to *SiH (a dimer bond)", "note": "Its own record lists a doubt.", "r²SCAN+rVV10": 1.33, "CCSD(T) on a cluster": 1.63, "HSE06-D3(BJ)": 1.47, "rev-vdW-DF2": 1.24, "RPBE": 1.55, "ωB97M-V": 1.57}], "agreement": {"margin": 0.03, "all methods but CCSD(T) on a cluster and RPBE": {"on_each_member's_sign": {"agree": 2, "disagree": 0}, "on_each_pair's_order": {"agree": 0, "disagree": 0, "too_close_to_tell": 1}}, "all methods": {"on_each_member's_sign": {"agree": 2, "disagree": 0}, "on_each_pair's_order": {"agree": 0, "disagree": 1}}, "HSE06-D3(BJ) against r²SCAN+rVV10": {"on_each_member's_sign": {"agree": 2, "disagree": 0}, "on_each_pair's_order": {"agree": 0, "disagree": 0, "too_close_to_tell": 1}, "mean_difference": 0.13, "mean_absolute_difference_as_percent_of_the_mean_size": 9.8, "mean_absolute_difference_in_changes_between_members_as_percent_of_their_mean_size": null}, "rev-vdW-DF2 against r²SCAN+rVV10": {"on_each_member's_sign": {"agree": 2, "disagree": 0}, "on_each_pair's_order": {"agree": 0, "disagree": 0, "too_close_to_tell": 1}, "mean_difference": -0.08, "mean_absolute_difference_as_percent_of_the_mean_size": 6.0, "mean_absolute_difference_in_changes_between_members_as_percent_of_their_mean_size": null}, "ωB97M-V against r²SCAN+rVV10": {"on_each_member's_sign": {"agree": 2, "disagree": 0}, "on_each_pair's_order": {"agree": 0, "disagree": 0, "too_close_to_tell": 1}, "mean_difference": 0.225, "mean_absolute_difference_as_percent_of_the_mean_size": 17.0, "mean_absolute_difference_in_changes_between_members_as_percent_of_their_mean_size": null}, "CCSD(T) on a cluster against r²SCAN+rVV10": {"on_each_member's_sign": {"agree": 2, "disagree": 0}, "on_each_pair's_order": {"agree": 0, "disagree": 0, "too_close_to_tell": 1}, "mean_difference": 0.295, "mean_absolute_difference_as_percent_of_the_mean_size": 22.3, "mean_absolute_difference_in_changes_between_members_as_percent_of_their_mean_size": null}, "RPBE against r²SCAN+rVV10": {"on_each_member's_sign": {"agree": 2, "disagree": 0}, "on_each_pair's_order": {"agree": 0, "disagree": 0, "too_close_to_tell": 1}, "mean_difference": 0.285, "mean_absolute_difference_as_percent_of_the_mean_size": 21.5, "mean_absolute_difference_in_changes_between_members_as_percent_of_their_mean_size": null}}}, {"quantity": "the saddle's energy from the gas, in eV", "methods_and_checks": ["Plane-wave PAW DFT on slabs in the DFT code, with no zero-point terms. A learned potential proposed the structures, r²SCAN+rVV10 converged them, and any other method is a single point on those. Where 17 saddles from the same search were set against experiments, mostly for small molecules on silicon and metals, r²SCAN+rVV10's energy from the gas was off by 0.38 eV on average (70% of their mean size), and too low in 16. Against seven measured activation energies of eliminations from silanes, halodisilanes and germanes in the gas, r²SCAN+rVV10 with zero-point terms was off by 0.18 eV on average (8%), and missed our mark on the changes between like reactions (0.28 eV off, or about 100% of their mean size). On those molecules ωB97M-V (7%) and CCSD(T) (5%) met our marks. The highest step of one atom's removal didn't predict the measured activation energies of eight whole etches of Si and SiO₂, and missed our mark. Three of those, all by halogens or their atoms, had a stage for which no path to a stable product was found, and the other five were off by 0.8 eV on average (about 80%). RPBE has no dispersion term, so can put a state that dispersion binds, as it does a large adsorbed molecule, far too high. The methods' agreement is therefore also counted without it. A value “on a cluster” is a hybrid's on the slab, corrected to the named method on a cluster that is cut from it, and so isn't independent of that hybrid's."], "members": [{"member": "to *Si (a back bond)", "note": "Its own record lists a doubt.", "r²SCAN+rVV10": 1.06, "CCSD(T) on a cluster": 1.33, "HSE06-D3(BJ)": 1.14, "rev-vdW-DF2": 1.0, "RPBE": 1.67, "ωB97M-V": 1.24}, {"member": "to *SiH (a dimer bond)", "note": "Its own record lists a doubt.", "r²SCAN+rVV10": 1.1, "CCSD(T) on a cluster": 1.4, "HSE06-D3(BJ)": 1.22, "rev-vdW-DF2": 1.03, "RPBE": 1.55, "ωB97M-V": 1.33}], "agreement": {"margin": 0.03, "all methods but CCSD(T) on a cluster and RPBE": {"on_each_member's_sign": {"agree": 2, "disagree": 0}, "on_each_pair's_order": {"agree": 0, "disagree": 0, "too_close_to_tell": 1}}, "all methods": {"on_each_member's_sign": {"agree": 2, "disagree": 0}, "on_each_pair's_order": {"agree": 0, "disagree": 1}}, "HSE06-D3(BJ) against r²SCAN+rVV10": {"on_each_member's_sign": {"agree": 2, "disagree": 0}, "on_each_pair's_order": {"agree": 1, "disagree": 0}, "mean_difference": 0.1, "mean_absolute_difference_as_percent_of_the_mean_size": 9.3, "mean_absolute_difference_in_changes_between_members_as_percent_of_their_mean_size": 100.0}, "rev-vdW-DF2 against r²SCAN+rVV10": {"on_each_member's_sign": {"agree": 2, "disagree": 0}, "on_each_pair's_order": {"agree": 0, "disagree": 0, "too_close_to_tell": 1}, "mean_difference": -0.065, "mean_absolute_difference_as_percent_of_the_mean_size": 6.0, "mean_absolute_difference_in_changes_between_members_as_percent_of_their_mean_size": 25.0}, "ωB97M-V against r²SCAN+rVV10": {"on_each_member's_sign": {"agree": 2, "disagree": 0}, "on_each_pair's_order": {"agree": 1, "disagree": 0}, "mean_difference": 0.205, "mean_absolute_difference_as_percent_of_the_mean_size": 19.0, "mean_absolute_difference_in_changes_between_members_as_percent_of_their_mean_size": 125.0}, "CCSD(T) on a cluster against r²SCAN+rVV10": {"on_each_member's_sign": {"agree": 2, "disagree": 0}, "on_each_pair's_order": {"agree": 1, "disagree": 0}, "mean_difference": 0.285, "mean_absolute_difference_as_percent_of_the_mean_size": 26.4, "mean_absolute_difference_in_changes_between_members_as_percent_of_their_mean_size": 75.0}, "RPBE against r²SCAN+rVV10": {"on_each_member's_sign": {"agree": 2, "disagree": 0}, "on_each_pair's_order": {"agree": 0, "disagree": 1}, "mean_difference": 0.53, "mean_absolute_difference_as_percent_of_the_mean_size": 49.1, "mean_absolute_difference_in_changes_between_members_as_percent_of_their_mean_size": 400.0}}}, {"quantity": "the adsorption energy, in eV", "methods_and_checks": ["Plane-wave PAW DFT on slabs in the DFT code, with no zero-point terms. A learned potential proposed the structures, r²SCAN+rVV10 converged them, and any other method is a single point on those. Where 17 saddles from the same search were set against experiments, mostly for small molecules on silicon and metals, r²SCAN+rVV10's energy from the gas was off by 0.38 eV on average (70% of their mean size), and too low in 16. Against seven measured activation energies of eliminations from silanes, halodisilanes and germanes in the gas, r²SCAN+rVV10 with zero-point terms was off by 0.18 eV on average (8%), and missed our mark on the changes between like reactions (0.28 eV off, or about 100% of their mean size). On those molecules ωB97M-V (7%) and CCSD(T) (5%) met our marks. The highest step of one atom's removal didn't predict the measured activation energies of eight whole etches of Si and SiO₂, and missed our mark. Three of those, all by halogens or their atoms, had a stage for which no path to a stable product was found, and the other five were off by 0.8 eV on average (about 80%). RPBE has no dispersion term, so can put a state that dispersion binds, as it does a large adsorbed molecule, far too high. The methods' agreement is therefore also counted without it. A value “on a cluster” is a hybrid's on the slab, corrected to the named method on a cluster that is cut from it, and so isn't independent of that hybrid's."], "members": [{"member": "to *Si (a back bond)", "note": "Its own record lists a doubt.", "r²SCAN+rVV10": -0.26, "CCSD(T) on a cluster": -0.28, "HSE06-D3(BJ)": -0.3, "RPBE": 0.1, "ωB97M-V": -0.29}, {"member": "to *SiH (a dimer bond)", "note": "Its own record lists a doubt.", "rev-vdW-DF2": -0.22, "RPBE": 0.03}]}, {"quantity": "the reaction energy, in eV", "methods_and_checks": ["Plane-wave PAW DFT on slabs in the DFT code, with no zero-point terms. A learned potential proposed the structures, r²SCAN+rVV10 converged them, and any other method is a single point on those. Where 17 saddles from the same search were set against experiments, mostly for small molecules on silicon and metals, r²SCAN+rVV10's energy from the gas was off by 0.38 eV on average (70% of their mean size), and too low in 16. Against seven measured activation energies of eliminations from silanes, halodisilanes and germanes in the gas, r²SCAN+rVV10 with zero-point terms was off by 0.18 eV on average (8%), and missed our mark on the changes between like reactions (0.28 eV off, or about 100% of their mean size). On those molecules ωB97M-V (7%) and CCSD(T) (5%) met our marks. The highest step of one atom's removal didn't predict the measured activation energies of eight whole etches of Si and SiO₂, and missed our mark. Three of those, all by halogens or their atoms, had a stage for which no path to a stable product was found, and the other five were off by 0.8 eV on average (about 80%). RPBE has no dispersion term, so can put a state that dispersion binds, as it does a large adsorbed molecule, far too high. The methods' agreement is therefore also counted without it. A value “on a cluster” is a hybrid's on the slab, corrected to the named method on a cluster that is cut from it, and so isn't independent of that hybrid's."], "members": [{"member": "to *Si (a back bond)", "note": "Its own record lists a doubt.", "r²SCAN+rVV10": -0.46, "CCSD(T) on a cluster": -0.39, "HSE06-D3(BJ)": -0.38, "rev-vdW-DF2": -0.39, "RPBE": 0.1, "ωB97M-V": -0.51}, {"member": "to *SiH (a dimer bond)", "note": "Its own record lists a doubt.", "r²SCAN+rVV10": -1.12, "CCSD(T) on a cluster": -1.14, "HSE06-D3(BJ)": -1.06, "rev-vdW-DF2": -1.02, "RPBE": -0.44, "ωB97M-V": -1.22}], "agreement": {"margin": 0.03, "all methods but CCSD(T) on a cluster and RPBE": {"on_each_member's_sign": {"agree": 2, "disagree": 0}, "on_each_pair's_order": {"agree": 1, "disagree": 0}}, "all methods": {"on_each_member's_sign": {"agree": 1, "disagree": 1}, "on_each_pair's_order": {"agree": 1, "disagree": 0}}, "HSE06-D3(BJ) against r²SCAN+rVV10": {"on_each_member's_sign": {"agree": 2, "disagree": 0}, "on_each_pair's_order": {"agree": 1, "disagree": 0}, "mean_difference": 0.07, "mean_absolute_difference_as_percent_of_the_mean_size": 8.9, "mean_absolute_difference_in_changes_between_members_as_percent_of_their_mean_size": 3.0}, "rev-vdW-DF2 against r²SCAN+rVV10": {"on_each_member's_sign": {"agree": 2, "disagree": 0}, "on_each_pair's_order": {"agree": 1, "disagree": 0}, "mean_difference": 0.085, "mean_absolute_difference_as_percent_of_the_mean_size": 10.8, "mean_absolute_difference_in_changes_between_members_as_percent_of_their_mean_size": 4.5}, "ωB97M-V against r²SCAN+rVV10": {"on_each_member's_sign": {"agree": 2, "disagree": 0}, "on_each_pair's_order": {"agree": 1, "disagree": 0}, "mean_difference": -0.075, "mean_absolute_difference_as_percent_of_the_mean_size": 9.5, "mean_absolute_difference_in_changes_between_members_as_percent_of_their_mean_size": 7.6}, "CCSD(T) on a cluster against r²SCAN+rVV10": {"on_each_member's_sign": {"agree": 2, "disagree": 0}, "on_each_pair's_order": {"agree": 1, "disagree": 0}, "mean_difference": 0.025, "mean_absolute_difference_as_percent_of_the_mean_size": 5.7, "mean_absolute_difference_in_changes_between_members_as_percent_of_their_mean_size": 13.6}, "RPBE against r²SCAN+rVV10": {"on_each_member's_sign": {"agree": 1, "disagree": 1}, "on_each_pair's_order": {"agree": 1, "disagree": 0}, "mean_difference": 0.62, "mean_absolute_difference_as_percent_of_the_mean_size": 78.5, "mean_absolute_difference_in_changes_between_members_as_percent_of_their_mean_size": 18.2}}}]}